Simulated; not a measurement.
{"title": "Electromigration barriers: the Al vacancy on RhAl(210)", "crystal": {"formula": "RhAl", "structure": "CsCl type", "space group": "Pm-3m (221)", "r²SCAN conventional cell's edges in Å, and its angles": [2.978, 2.978, 2.978, 90.0, 90.0, 90.0]}, "face": "An ideal cut, bare and relaxed, with no search for a reconstruction or segregation. It has Al outermost. Of this plane's 2 ideal cuts it's the lowest in r²SCAN, at the exact composition. Those cuts are all between whole layers. A face with only part of its top layer wasn't among them, and can be lower.", "method": "Plane-wave PAW DFT, in a periodic slab of 84 atoms, 8.5 Å thick, with its lowest layers held, about 15 Å of vacuum and a dipole correction, at the perfect crystal's lattice at 0 K, with no spin–orbit coupling or zero-point energy. The learned potential PET-MAD proposed the starting structures, and gives none of the values. Structures and vibrations are r²SCAN's, without spin, with 0.25 eV of Gaussian smearing and k-points about 0.24 Å⁻¹ apart. Energies are single points on an interpolated mesh that is twice as fine, extrapolated from 0.15 eV of smearing to none, each with a search for lower electronic and magnetic states at 0.28 Å⁻¹. PBEsol and RPBE take those structures, scaled to their own volumes of the crystal. The smooth cutoff's middle is 450 eV in r²SCAN and 360 eV in the others. The vibrations of the saddle of hop 2 were run separately, in 4 minutes on an H100, and aren't among its listed runs.", "lab_check": "This method missed its lab check. The main method differed from 11 measured barriers of a metal's own adatom, on faces of Al, Cu, Ir, Rh and W, by 22% on average (9 too high), and gave no value for 1 more. Our limit for passing is 20%. Vacancies, formation energies and compounds' faces are unchecked.", "our_tests": "In r²SCAN, on pure metals, larger slabs moved 47 defects' easiest barriers on average by 5% of their mean size (0.29 eV at most, and 8 by over 10%), their formation energies by 10% (0.22 eV, and 22), and 39 activation energies by 4% (0.28 eV, and 7). Denser k-points moved barriers and activation energies by under 1% on average, and δD's prefactor by up to twofold. Compounds' faces weren't tested so. A search can miss a lower form or route. ", "about": "As this defect travels it carries 1 Al atom the other way. A migration barrier is the highest saddle of the lowest route found on which the defect advances without end, over the lowest form that has the same atoms, which needn't lie on that route. How much it carries depends on its number too, so the activation energy adds its formation energy, with atoms taken from or given to the bulk. That is an effective energy at 300 °C, with the chemical potentials that the bulk's single defects set at the exact composition. δD is its number per area in equilibrium, with its vibrations' entropy, times its diffusion coefficient and an atom's volume, on a terrace with no steps or thermal expansion. Neither δD nor the activation energy is given where it forms for under 0.15 eV in this slab, since a face with so cheap a defect wouldn't stay as it was cut. Rates are from classical harmonic transition-state theory, with the forms in equilibrium with each other, and are poor for barriers under about 0.15 eV. All methods use r²SCAN's vibrations of all the free atoms, in which any mode under 0.9 THz counts as that, but for a saddle's unstable one. Diffusion is that of a walk on the listed hops. A hop with no prefactor of its own takes that of r²SCAN's limiting one, and a form with no vibrations of its own takes the entropy of r²SCAN's lowest. The walk's count of parallel paths can be threefold off. The temperatures stand for a working chip, an accelerated test and the hottest step in making its wiring, at zero pressure. The current's force isn't calculated here. Lengths are in Å, volumes in Å³, charges in e and moments in μB. Bader charges are rough, and are left out where the program found their basins unstable.", "search": {"about": "The potential tried hops of near atoms of either element into an empty site, and of two in a chain where one alone fell back. The defect had to stay within about 5 Å across, with at most three further misplaced atoms or empty sites, and no deeper than 1.6 Å. That width left out its displaced neighbours. A second search, from another seed, went on from the first. It sought no saddle over 7 eV. r²SCAN screened the likely hops by single points, and refined the lowest routes by climbing-image elastic bands.", "on the potential": {"forms": 9, "elastic bands": 33}, "in r²SCAN": {"single points": 7, "relaxations": 2, "elastic bands": 3}}, "effective formation energy of its lowest form, eV": {"RPBE": 0.3}, "supercell": [[8.9356, -6.6602, 0.0], [8.9356, 6.6602, 0.0], [0.0, 0.0, 24.0]], "top layers of the clean face, in r²SCAN": {"Al": {"mean Bader charge": 1.72}, "Rh": {"mean Bader charge": -2.34}}, "forms, with energies over each method's lowest": [{"form": 1, "energy, eV": {"r²SCAN": 0.0, "PBEsol": 0.0, "RPBE": 0.0}, "in r²SCAN": {"parts": [{"part": "Al vacancy", "site's depth under the top": 0.0, "neighbours": {"Rh": "2 at 2.44, 2 at 2.56", "Al": "1 at 2.72, 2 at 2.95"}, "neighbours in the perfect cell": {"Rh": "2 at 2.43, 2 at 2.53", "Al": "1 at 2.80, 2 at 2.98"}, "neighbours' mean Bader charges": {"Rh": -2.05, "Al": 1.69}}], "structure": {"elements, in order": "Al18Rh18Al23Rh24", "positions": [[10.4249, -1.998, 7.166], [10.4249, -4.6621, 8.4981], [10.4249, -0.666, 9.8301], [13.4034, -1.998, 7.166], [4.4678, 1.9981, 8.4981], [13.4034, -0.666, 9.8301], [7.4464, 4.6622, 7.166], [7.4464, 1.9981, 8.4981], [16.382, -0.666, 9.8301], [10.4249, 4.6622, 7.166], [10.4249, 1.9981, 8.4981], [1.4893, -0.666, 9.8301], [4.4678, -1.998, 7.166], [13.4034, 1.9981, 8.4981], [4.4678, -0.666, 9.8301], [7.4464, -1.998, 7.166], [7.4464, -4.6621, 8.4981], [7.4464, -0.666, 9.8301], [8.9356, -3.9961, 6.5], [0.0, 0.0, 7.832], [8.9356, -2.6641, 9.1641], [11.9142, -3.9961, 6.5], [2.9785, 0.0, 7.832], [11.9142, -2.6641, 9.1641], [5.9571, 2.6641, 6.5], [5.9571, 0.0, 7.832], [5.9571, 3.9961, 9.1641], [8.9356, 2.6641, 6.5], [8.9356, 0.0, 7.832], [8.9356, 3.9961, 9.1641], [11.9142, 2.6641, 6.5], [11.9142, 0.0, 7.832], [11.9142, 3.9961, 9.1641], [5.9571, -3.9961, 6.5], [14.8927, 0.0, 7.832], [5.9571, -2.6641, 9.1641], [10.4249, -3.3154, 11.1883], [1.4893, 0.7692, 12.5444], [10.4248, -1.9975, 13.9333], [13.3907, -3.3156, 11.1957], [4.4633, 0.6915, 12.4885], [13.4014, -1.9528, 13.9262], [4.443, 1.852, 15.0097], [7.45, 3.3588, 11.1724], [7.4484, 0.6904, 12.4784], [7.4666, 4.7625, 13.9187], [7.4605, 1.8283, 15.039], [10.4249, 3.3523, 11.1686], [10.4249, 0.687, 12.4752], [10.4249, 4.7407, 13.8673], [10.4249, 1.8211, 15.0328], [4.4642, -3.3013, 11.1725], [13.4014, 0.6903, 12.4785], [4.4476, -1.8977, 13.9187], [13.3893, 1.828, 15.0391], [7.4591, -3.3156, 11.1958], [16.3864, 0.6914, 12.4886], [7.4485, -1.9528, 13.9261], [7.471, -4.8084, 15.0098], [8.9384, -5.3049, 10.5222], [8.9361, -1.3155, 11.7936], [8.9085, -3.8879, 13.2091], [8.9422, -6.6338, 14.3545], [2.9757, 1.3553, 10.5222], [11.9136, -1.3156, 11.7937], [11.9414, -3.888, 13.2091], [2.9721, 0.0265, 14.3544], [5.9571, 1.3693, 10.5318], [14.8959, -1.3195, 11.7999], [5.9942, 2.7825, 13.2243], [5.9772, 0.0339, 14.3818], [8.9354, 1.3701, 10.531], [8.9432, 5.3389, 11.7883], [8.9432, 2.7769, 13.2323], [8.9447, 0.0098, 14.3712], [11.9144, 1.3701, 10.531], [2.971, -1.3212, 11.7885], [11.9067, 2.7768, 13.2323], [11.905, 0.0097, 14.3712], [14.8926, 1.3693, 10.5318], [5.9539, -1.3195, 11.8], [5.92, -3.8778, 13.2245], [14.8726, 0.0339, 14.3819]]}}}, {"form": 2, "energy, eV": {"r²SCAN": 1.06, "PBEsol": 1.12, "RPBE": 1.0}, "in r²SCAN": {"parts": [{"part": "Al vacancy", "site's depth under the top": 1.1}]}}], "hops, with energies likewise": [{"hop": 1, "from form": 1, "to form": 1, "moves": ["Al goes 2.93 Å, from Al's site to Al's site"], "saddle, eV": {"r²SCAN": 1.3, "PBEsol": 1.24, "RPBE": 1.15}, "r²SCAN Vineyard prefactor from form 1, THz": 15.0}, {"hop": 2, "from form": 1, "to form": 2, "moves": ["Al goes 3.91 Å, from Al's site to Al's site"], "saddle, eV": {"r²SCAN": 2.13, "PBEsol": 2.17, "RPBE": 1.94}, "r²SCAN Vineyard prefactor from form 1, THz": 24.0}, {"hop": 3, "from form": 2, "to form": 1, "moves": ["Al goes 2.94 Å, from Al's site to Al's site"], "saddle, eV": {"r²SCAN": 2.25, "PBEsol": 2.21, "RPBE": 2.05}, "r²SCAN Vineyard prefactor from form 1, THz": 36.0}], "directions": {"along [001]": {"the hops in one period of r²SCAN's route, each in some orientation and sense": [1], "limiting hop": {"r²SCAN": 1, "PBEsol": 1, "RPBE": 1}, "migration barrier, eV": {"r²SCAN": 1.3, "PBEsol": 1.24, "RPBE": 1.15, "spread": "0.16 eV, or 13% of their mean size"}, "activation energy, with its formation, eV": {"r²SCAN": 1.77, "PBEsol": 1.7, "RPBE": 1.45, "spread": "0.32 eV, or 19% of their mean size"}, "rates": {"r²SCAN unstable mode, i THz": 3.8, "r²SCAN Vineyard prefactor from form 1, in the fixed cell, THz": 15.0, "log10 of the passages over one such saddle each way, per second, over the number of defects in the lowest form": {"100 °C": {"r²SCAN": -4.4, "PBEsol": -3.6, "RPBE": -2.3, "spread": 2.1}, "300 °C": {"r²SCAN": 1.7, "PBEsol": 2.3, "RPBE": 3.1, "spread": 1.4}, "400 °C": {"r²SCAN": 3.4, "PBEsol": 3.9, "RPBE": 4.6, "spread": 1.2}}}, "log10 of the defect's own diffusion coefficient at 300 °C, in cm²/s": {"r²SCAN": -13.3, "PBEsol": -12.8, "RPBE": -12.0}, "log10 of δD, in cm³/s": {"100 °C": {"r²SCAN": -33.0, "PBEsol": -32.1, "RPBE": -28.7, "spread": 4.3}, "300 °C": {"r²SCAN": -24.7, "PBEsol": -24.1, "RPBE": -21.9, "spread": 2.8}, "400 °C": {"r²SCAN": -22.4, "PBEsol": -21.8, "RPBE": -20.0, "spread": 2.4}}, "limiting saddle, in r²SCAN": {"moving atoms": [{"element": "Al", "off the straight line": 0.42, "neighbours": {"Rh": "1 at 2.32, 1 at 2.36"}, "Bader charge": 1.16}], "structure": {"elements, in order": "Al18Rh18Al23Rh24", "positions": [[10.4249, -1.998, 7.166], [10.4249, -4.6621, 8.4981], [10.4249, -0.666, 9.8301], [13.4034, -1.998, 7.166], [4.4678, 1.9981, 8.4981], [13.4034, -0.666, 9.8301], [7.4464, 4.6622, 7.166], [7.4464, 1.9981, 8.4981], [16.382, -0.666, 9.8301], [10.4249, 4.6622, 7.166], [10.4249, 1.9981, 8.4981], [1.4893, -0.666, 9.8301], [4.4678, -1.998, 7.166], [13.4034, 1.9981, 8.4981], [4.4678, -0.666, 9.8301], [7.4464, -1.998, 7.166], [7.4464, -4.6621, 8.4981], [7.4464, -0.666, 9.8301], [8.9356, -3.9961, 6.5], [0.0, 0.0, 7.832], [8.9356, -2.6641, 9.1641], [11.9142, -3.9961, 6.5], [2.9785, 0.0, 7.832], [11.9142, -2.6641, 9.1641], [5.9571, 2.6641, 6.5], [5.9571, 0.0, 7.832], [5.9571, 3.9961, 9.1641], [8.9356, 2.6641, 6.5], [8.9356, 0.0, 7.832], [8.9356, 3.9961, 9.1641], [11.9142, 2.6641, 6.5], [11.9142, 0.0, 7.832], [11.9142, 3.9961, 9.1641], [5.9571, -3.9961, 6.5], [14.8927, 0.0, 7.832], [5.9571, -2.6641, 9.1641], [10.41, -3.3123, 11.1784], [1.4697, 0.7397, 12.5397], [10.4122, -1.9796, 13.9188], [13.4184, -3.3123, 11.1784], [4.4874, 0.7397, 12.5397], [13.4162, -1.9796, 13.9189], [2.9786, 2.0104, 15.401], [7.4361, 3.3467, 11.1914], [7.433, 0.6857, 12.4921], [7.4577, 4.7393, 13.9138], [7.419, 1.8483, 15.0161], [10.429, 3.3569, 11.1687], [10.4256, 0.6856, 12.4755], [10.4118, 4.7239, 13.8953], [10.4397, 1.8199, 15.0346], [4.4638, -3.3033, 11.1687], [13.4028, 0.6856, 12.4755], [4.481, -1.9363, 13.8953], [13.3887, 1.82, 15.0346], [7.4567, -3.3135, 11.1914], [16.3954, 0.6857, 12.4921], [7.4351, -1.9209, 13.9138], [7.4738, -4.812, 15.0161], [8.9366, -5.3059, 10.5209], [8.9313, -1.3107, 11.7949], [8.9001, -3.8829, 13.2049], [8.9302, -6.6442, 14.3773], [2.9786, 1.3625, 10.5347], [11.9142, -1.3195, 11.7929], [11.9142, -3.8919, 13.163], [2.9786, -0.048, 14.3321], [5.9562, 1.3543, 10.5209], [14.8971, -1.3107, 11.7949], [5.9927, 2.7773, 13.2049], [5.9626, 0.016, 14.3773], [8.9341, 1.37, 10.532], [8.9432, 5.3344, 11.7908], [8.9594, 2.7692, 13.2236], [8.9522, 0.027, 14.3799], [11.9142, 1.3688, 10.5286], [2.9786, -1.3131, 11.7871], [11.9142, 2.7719, 13.2257], [11.9142, -0.0009, 14.3694], [14.8942, 1.37, 10.532], [5.9495, -1.3258, 11.7908], [5.9334, -3.8911, 13.2236], [14.8763, 0.027, 14.38]]}}}, "across [001]": {"the hops in one period of r²SCAN's route, each in some orientation and sense": [3, 2], "limiting hop": {"r²SCAN": 3, "PBEsol": 3, "RPBE": 3}, "migration barrier, eV": {"r²SCAN": 2.25, "PBEsol": 2.21, "RPBE": 2.05, "spread": "0.19 eV, or 9% of their mean size"}, "activation energy, with its formation, eV": {"r²SCAN": 2.71, "PBEsol": 2.66, "RPBE": 2.36, "spread": "0.36 eV, or 14% of their mean size"}, "rates": {"r²SCAN unstable mode, i THz": 5.4, "r²SCAN Vineyard prefactor from form 1, in the fixed cell, THz": 36.0, "log10 of the passages over one such saddle each way, per second, over the number of defects in the lowest form": {"100 °C": {"r²SCAN": -16.8, "PBEsol": -16.2, "RPBE": -14.2, "spread": 2.6}, "300 °C": {"r²SCAN": -6.2, "PBEsol": -5.8, "RPBE": -4.5, "spread": 1.7}, "400 °C": {"r²SCAN": -3.3, "PBEsol": -3.0, "RPBE": -1.8, "spread": 1.5}}}, "log10 of the defect's own diffusion coefficient at 300 °C, in cm²/s": {"r²SCAN": -20.6, "PBEsol": -20.4, "RPBE": -18.9}, "log10 of δD, in cm³/s": {"100 °C": {"r²SCAN": -44.7, "PBEsol": -44.2, "RPBE": -39.9, "spread": 4.8}, "300 °C": {"r²SCAN": -32.0, "PBEsol": -31.7, "RPBE": -28.8, "spread": 3.2}, "400 °C": {"r²SCAN": -28.4, "PBEsol": -28.2, "RPBE": -25.8, "spread": 2.6}}, "limiting saddle, in r²SCAN": {"moving atoms": [{"element": "Al", "off the straight line": 0.4, "neighbours": {"Rh": "2 at 2.37", "Al": "2 at 3.26"}, "Bader charge": 1.2}], "structure": {"elements, in order": "Al18Rh18Al23Rh24", "positions": [[10.4249, -1.998, 7.166], [10.4249, -4.6621, 8.4981], [10.4249, -0.666, 9.8301], [13.4034, -1.998, 7.166], [4.4678, 1.9981, 8.4981], [13.4034, -0.666, 9.8301], [7.4464, 4.6622, 7.166], [7.4464, 1.9981, 8.4981], [16.382, -0.666, 9.8301], [10.4249, 4.6622, 7.166], [10.4249, 1.9981, 8.4981], [1.4893, -0.666, 9.8301], [4.4678, -1.998, 7.166], [13.4034, 1.9981, 8.4981], [4.4678, -0.666, 9.8301], [7.4464, -1.998, 7.166], [7.4464, -4.6621, 8.4981], [7.4464, -0.666, 9.8301], [8.9356, -3.9961, 6.5], [0.0, 0.0, 7.832], [8.9356, -2.6641, 9.1641], [11.9142, -3.9961, 6.5], [2.9785, 0.0, 7.832], [11.9142, -2.6641, 9.1641], [5.9571, 2.6641, 6.5], [5.9571, 0.0, 7.832], [5.9571, 3.9961, 9.1641], [8.9356, 2.6641, 6.5], [8.9356, 0.0, 7.832], [8.9356, 3.9961, 9.1641], [11.9142, 2.6641, 6.5], [11.9142, 0.0, 7.832], [11.9142, 3.9961, 9.1641], [5.9571, -3.9961, 6.5], [14.8927, 0.0, 7.832], [5.9571, -2.6641, 9.1641], [10.4249, -3.2804, 11.1921], [1.4892, 0.7463, 12.511], [10.4254, -3.4789, 14.927], [13.4197, -3.2975, 11.1653], [4.4581, 0.6953, 12.4947], [13.4167, -1.9336, 13.87], [4.4579, 1.8408, 15.0225], [7.4538, 3.3502, 11.1762], [7.45, 0.6734, 12.4887], [7.4924, 4.7533, 13.9314], [7.4895, 1.7739, 15.0305], [10.4249, 3.3433, 11.1709], [10.4249, 0.626, 12.4747], [10.4249, 4.7294, 13.89], [10.4248, 1.8025, 15.0257], [4.4603, -3.31, 11.1762], [13.3997, 0.6735, 12.4887], [4.4217, -1.9069, 13.9314], [13.3603, 1.7739, 15.0306], [7.4302, -3.2975, 11.1655], [16.3917, 0.6952, 12.4948], [7.4328, -1.9335, 13.8701], [7.456, -4.8196, 15.0225], [8.9363, -5.2947, 10.5276], [8.9178, -1.3186, 11.784], [8.8829, -3.8894, 13.1728], [8.9724, -6.6089, 14.3724], [2.9778, 1.3655, 10.5275], [11.932, -1.3186, 11.7839], [11.9671, -3.8895, 13.1722], [2.9417, 0.0515, 14.3724], [5.9558, 1.3653, 10.5338], [14.9208, -1.3188, 11.8004], [5.9975, 2.7756, 13.2364], [5.9418, 0.0192, 14.3888], [8.9357, 1.3717, 10.5309], [8.9489, 5.3397, 11.7981], [8.9491, 2.7617, 13.2296], [8.9508, -0.0177, 14.3773], [11.9141, 1.3717, 10.5309], [2.9652, -1.3205, 11.7982], [11.9006, 2.7619, 13.2297], [11.899, -0.0175, 14.3773], [14.894, 1.3653, 10.5338], [5.929, -1.3189, 11.8004], [5.9167, -3.8847, 13.2364], [14.9078, 0.0191, 14.3888]]}}}}, "for reference, copper's vacancy on (111), calculated alike": {"migration barrier, eV": {"r²SCAN": 0.74, "PBEsol": 0.75, "RPBE": 0.63}, "activation energy, with its formation, eV": {"r²SCAN": 1.61, "PBEsol": 1.68, "RPBE": 1.35}}, "run_times": ["r²SCAN relaxation of the crystal, and its stresses in each functional, in the DFT code (2 atoms): 15 s on 16 vCPUs (AMD EPYC).", "r²SCAN relaxation of the clean face in the DFT code (14 atoms): 9 s on 16 vCPUs (AMD EPYC).", "r²SCAN relaxation, 3 runs (83 to 84 atoms): 12 to 14 s each on one H100.", "r²SCAN single point, with a search for lower electronic states, in the DFT code, 6 runs (83 to 84 atoms): 22 to 36 s each on one H100.", "PBEsol single point, with a search for lower electronic states, in the DFT code, 6 runs (83 to 84 atoms): 13 to 20 s each on one H100.", "RPBE single point, with a search for lower electronic states, in the DFT code, 6 runs (83 to 84 atoms): 13 to 21 s each on one H100.", "r²SCAN vibrations in the DFT code (84 atoms): 57 s on one H100.", "search for forms and paths on a learned potential, 2 runs (83 atoms): 255 to 412 s each on 16 vCPUs (AMD EPYC).", "r²SCAN single points on proposed structures in the DFT code, 2 runs (83 atoms): 8 to 28 s each on one H100.", "r²SCAN climbing-image elastic band in the DFT code, 3 runs (83 atoms): 25 to 47 s each on one H100.", "r²SCAN vibrations, for some of the atoms, in the DFT code, 6 runs (83 atoms): 100 to 127 s each on one H100."]}